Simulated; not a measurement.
{"property": "core-level binding energies and their shifts (XPS)", "surface": "amorphous Si₃N₄ with 4.3 F and 4.3 NH per nm²", "species": "HfCl4 (hafnium tetrachloride), adsorbed whole. Its Hf is bonded to 1 N of the surface. It accepts 1 hydrogen bond.", "structure_from": "r²SCAN+rVV10 in our DFT code relaxed it, after a search with a learned potential. It's the lowest structure found in which the adsorbate stays whole, and its reactions, which may lead lower, weren't searched for. In that functional it lies at -0.98 eV from the clean slab and the free adsorbate.", "series": ["Core levels after adsorption of the compounds MCl4 on amorphous Si₃N₄ with 4.3 F and 4.3 NH per nm², changing the central atom M"], "slab": "The slab was cut from a glass that learned NEP potentials quenched from the melt, and that r²SCAN+rVV10 relaxed to zero stress. Its lower part is held, and the cut bonds there are capped with H. The learned PET-MAD-S 1.6 annealed both the glass and the slab's top, and r²SCAN+rVV10 then chose among several forms. Here its cell has 31 Si, 41 N, 18 H, 5 F, Hf and 4 Cl in all, on 1.16 nm², which makes 0.86 of the added species per nm². This is one patch of 1.2 nm² of one glass, whose sites differ from each other and from other patches'. Its top has tetrahedra that share an edge, which may be unusually reactive. The clean face is metastable, as a rearranged form of a slab of 95 atoms lies about 1.7 eV lower in r²SCAN+rVV10.", "definition": "A binding energy is the energy that takes one electron out of that atom's core shell, with the other electrons relaxed and the nuclei held, as in the main line of an X-ray photoelectron spectrum (XPS). It counts from the clean face's vacuum level, with the substrate's own lines held where they are on the clean face, as spectra are aligned in practice. A measured spectrum counts from the sample's Fermi level, and so lies several eV lower, so it's the distances between the lines here, the substrate's included, that compare with one. A shift is this line less the other, so that a positive one is a higher binding energy. Its initial-state part is the change in the depth of the shell's Kohn–Sham level without a hole, and its final-state part is the rest, which is negative where the hole is better screened. Satellites, multiplets and vibrations are left out.", "method": "Plane-wave PAW DFT in VASP 6.6.1, in r²SCAN, HSE06 and PBEsol, all on that one structure, with a cutoff of 450 eV, real-space projectors, Gaussian smearing of 0.05 eV, the Γ point, and the Coulomb kernel cut off across the vacuum. The PAW files are Si_GW, N_GW, H, F, Hf_sv_GW and Cl_GW. Each energy is the difference of two self-consistent total energies, with and without the hole (ΔSCF). The hole is spherical and has no spin, and the rest of the core is frozen. The runs have no spin. The electron leaves the slab. Our own classical correction turns the thin slab, with a hole in every cell, into a thick solid with one hole. It treats the hole as a charge in a layered dielectric (after Komsa and Pasquarello, Phys. Rev. Lett. 110, 095505, 2013), whose permittivity is the slab's own answer to a field in r²SCAN. With a hole the bands' fillings are held, with few or no empty bands, so VASP's warnings of too few bands and of their order are expected. The energy is minimised until a step gains under 3 meV, or for at most 16 steps (twice, if those still gain over 30), in PBEsol from the ground state's orbitals, and then in each other functional from the last one's. That aims at the state which grows out of the ground state, though where the hole pulls an empty level down, electrons can drift into it. Charges are Bader's, from critic2, and count the hole's own. They're only a rough guide to a shift, since a hole makes its atom's basin swell, and the border between two atoms of one element moves easily. So a species' gain of Bader electrons overstates what the hole draws from the slab, most of all where its atom is bonded to the surface. A bond here is a distance within about 0.4 Å of the sum of two covalent radii.", "scale": "The calculation gives only differences, so each functional is made to match one measured line of each element, which no shift depends on: Hf 4f7/2 at 14.2 eV from the Fermi level in hafnium (as given by the X-Ray Data Booklet), with HSE06 made to match r²SCAN on HfCl4 gas instead; Cl 2p3/2 at 207.39 eV in HCl gas (as given by Beach, 1985); N 1s at 405.52 eV in NH3 gas (as given by Jana and Herbert, 2023); Si 2p3/2 at 107.1 eV in SiH4 gas (our estimate from the 107.3 eV that Ozaki et al., 2016 give for Si 2p, which we take for the doublet's centre). ", "known_errors": "Our lab check was on OH, water and small molecules on oxides, half of them on TiO₂. r²SCAN missed 14 measured shifts between two lines of one element in one sample by 0.30 eV on average, or 11% of their mean size (HSE06 by 0.31 eV and PBEsol by 0.29 eV), and by 1.1 at most, and had the right sign in 14 of the 14 of 0.2 eV or more. It missed 4 distances between lines of unlike elements by 0.34 eV on average, or 0.16% (HSE06 by 0.26 eV and PBEsol by 0.53 eV), and by 0.5 at most. That met our own marks. It had no case like this one, with such a species on this sort of substrate, so these values' errors may be larger. A transition metal's own line in a compound is less sure: r²SCAN missed 6 measured shifts of Ti, Cr, Fe and Co between gases by 0.45 eV on average, or 18% (HSE06 by 0.30 eV). The scale of Hf is set in a metallic crystal, and carries over to other materials less well. On such scales r²SCAN's binding energies of gases were off from measurements by -0.1 to +0.1 eV for Sn, -1.2 to -0.3 eV for Ti, -1.1 to -0.3 eV for Cr, +0.3 to +0.4 eV for Fe and +0.2 to +0.9 eV for Co (at most 0.3%), and no other element was tested. A distance between such a line and another element's has that error too, and shifts between like compounds should be surer. On the molecules by which we chose the PAW files, r²SCAN's shifts differed on average from those of all-electron PySCF, whose whole core relaxes, by 0.04 eV for Hf (2%; 3 molecules; 0.25 eV in the final-state part alone), 0.09 eV for Cl (3%; 7 molecules; 0.03 eV in the final-state part alone), 0.04 eV for N (1%; 8 molecules; 0.02 eV in the final-state part alone) and 0.18 eV for Si (7%; 6 molecules; 0.11 eV in the final-state part alone). In tests on a few insulators and semiconductors, a line moved by 0.03 eV on average and 0.16 at most with the holes twice as far apart, at the same coverage (21 holes, in PBEsol); by 0.03 eV on average and 0.10 at most with a thicker slab (9 holes, in PBEsol); by 0.01 eV on average and 0.08 at most with a finer k-mesh (15 holes, in PBEsol); by 0.03 eV on average and 0.13 at most with a cutoff of 600 eV and exact projectors (9 holes, in r²SCAN). Between our thin slabs of one compound, the distance of the substrate's own lines from each other varies by up to about 0.4 eV (0.7 in SrTiO₃). No shift of a surface species from a free molecule was checked against measurements, and such a one also has the error of the face's vacuum level. The lines are for this coverage, and include the field of the species in the other cells. In three PBEsol tests outside metals, a quarter of the coverage moved a line by 0.14 to 0.37 eV, or 14 to 27% of the species' change to the vacuum level. A line also depends on its structure: bonds 0.02 Å shorter moved one molecule's Hf 4f by 0.22 eV.", "substrate": {"about": "Its own lines are of a hole on one atom near the clean slab's middle, which is only 5 Å under its outermost atoms, moved by their initial-state shifts to the mean of that element's atoms there.", "binding_energy_eV": {"Si 2p3/2": {"r²SCAN": 107.01, "HSE06": 107.09, "PBEsol": 106.86}, "N 1s": {"r²SCAN": 402.81, "HSE06": 402.91, "PBEsol": 402.93}}, "standard_deviation_of_those_atoms'_levels_in_r²SCAN_eV": {"Si": 0.25, "N": 0.38}, "electronic_permittivity_in_the_slab's_middle_in_r²SCAN": 4.1, "change_of_the_vacuum_level_from_the_clean_face's_in_r²SCAN_eV": 1.23}, "lines": [{"line": "Hf 4f7/2", "atom": "Hf1", "which_is": "Hf in HfCl4, bonded to 4 Cl, and to N of the surface", "atoms_like_it_with_itself": 1, "bond_lengths_ang": {"Cl": [2.32, 2.34, 2.35, 2.35], "surface N": [2.38]}, "height_over_the_clean_face's_outermost_heavy_atom_ang": 1.5, "binding_energy_eV": {"r²SCAN": 22.31, "HSE06": 22.31, "PBEsol": 21.89}, "shifts": [{"from": "free HfCl4's Hf bonded to 4 Cl", "eV": {"r²SCAN": -1.96, "HSE06": -1.96, "PBEsol": -2.0}, "initial-state_part_in_r²SCAN_eV": -0.93, "final-state_part_in_r²SCAN_eV": -1.03}], "in_r²SCAN": {"bader_charge_without_and_with_the_hole_e": [2.38, 2.38], "species'_gain_of_bader_electrons_with_the_hole": 0.16, "correction_for_the_hole's_images_already_included_eV": 2.86}}, {"line": "Cl 2p3/2", "atom": "Cl2", "which_is": "Cl in HfCl4, bonded to Hf", "atoms_like_it_with_itself": 4, "bond_lengths_ang": {"Hf": [2.35]}, "height_over_the_clean_face's_outermost_heavy_atom_ang": 1.7, "binding_energy_eV": {"r²SCAN": 203.92, "HSE06": 203.93, "PBEsol": 203.92}, "shifts": [{"from": "free HfCl4's Cl bonded to Hf", "eV": {"r²SCAN": -2.21, "HSE06": -2.22, "PBEsol": -2.22}, "initial-state_part_in_r²SCAN_eV": -1.23, "final-state_part_in_r²SCAN_eV": -0.98}], "in_r²SCAN": {"bader_charge_without_and_with_the_hole_e": [-0.62, 0.09], "species'_gain_of_bader_electrons_with_the_hole": 0.09, "range_of_the_like_atoms'_initial-state_shifts_from_this_one_eV": [-0.34, 0.24], "correction_for_the_hole's_images_already_included_eV": 2.86}}, {"line": "N 1s", "atom": "N3", "which_is": "surface N bonded to H and 2 Si, and to Hf of the species", "atoms_like_it_with_itself": 1, "bond_lengths_ang": {"H": [1.02], "Si": [1.79, 1.8], "species Hf": [2.38]}, "height_over_the_clean_face's_outermost_heavy_atom_ang": -0.8, "binding_energy_eV": {"r²SCAN": 403.45, "HSE06": 403.56, "PBEsol": 403.49}, "shifts": [{"from": "the substrate's own line", "eV": {"r²SCAN": 0.64, "HSE06": 0.65, "PBEsol": 0.56}, "initial-state_part_in_r²SCAN_eV": 0.52, "final-state_part_in_r²SCAN_eV": 0.12}], "in_r²SCAN": {"bader_charge_without_and_with_the_hole_e": [-1.95, -1.59], "correction_for_the_hole's_images_already_included_eV": 2.54}}], "agreement_of_the_functionals": {"shifts_whose_sign_they_agree_on": 3, "shifts_whose_sign_they_disagree_on": 0, "their_mean_span": "0.05 eV, or 3% of the shifts' mean size"}, "clean_face's_top_atoms'_binding_energies_in_r²SCAN_eV": ["N bonded to H and 2 Si, 1.8 Å deep: 403.38", "N bonded to 3 Si, 3.1 Å deep: 402.11", "N bonded to 3 Si, 2.1 Å deep: 403.18"], "structure": {"about": "In Å, with z along the outward normal. The atoms with lines are numbered, and the rest of the species and the slab's nearest atoms follow.", "cell_ang": [[10.728, 0.0, 0.0], [0.593, 10.854, 0.0], [0.0, 0.0, 23.0]], "atoms": ["Hf1 0.00 0.00 0.00", "Cl2 2.34 -0.06 0.22", "N3 0.61 -0.31 -2.28", "Cl -1.14 1.92 -0.71", "Cl -0.48 0.18 2.26", "Cl -1.16 -2.00 -0.41", "H 0.91 -1.27 -2.08", "Si 1.83 0.47 -3.33", "Si -0.42 -0.35 -3.76", "H -2.86 2.02 -2.38", "N 0.61 0.82 -4.49", "N 0.05 -1.84 -4.46", "N 2.70 -0.89 -4.05", "H -2.33 -3.42 -2.81", "F 1.11 3.83 -1.52", "N 2.58 1.96 -2.86", "N -2.09 -0.04 -3.79", "N -3.13 2.32 -3.31", "Si 1.64 -1.83 -5.10", "F -4.04 -1.33 -2.36", "F -2.08 -5.83 -2.45", "N -2.36 -2.88 -3.66", "F 1.10 -3.92 -2.43"]}, "run_times": ["the ground state of a slab in VASP, in PBEsol and then r²SCAN and then HSE06, with its answer to a field (100 atoms): 898 s on 16 vCPUs (Intel Xeon).", "a core hole of a slab in VASP, in PBEsol and then r²SCAN and then HSE06, 3 runs (100 atoms): 441 to 659 s each on 16 vCPUs (AMD EPYC, Intel Xeon)."]}